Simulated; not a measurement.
{"formula": "Cu2WO4", "space_group": "P-1", "property": "point defect", "of": {"defect": "Zn on Cu's site", "site": ["Cu", "2i", 0.2193, 0.7041, 0.4013]}, "method": {"name": "HSE06 supercell at one k-point, with the atoms held where r²SCAN left them after a search in PBEsol, and corrected for its size", "program": "VASP 6.6.1, with our DFT code for the band gap and the permittivities, and pydefect 0.10.1 for the correction", "known_error": "Twenty donors' levels were 0.13 eV from measured ones on average, but the eight deeper than 0.1 eV were 0.3 off and the worst 1.2."}, "notes": ["Charges from +1 to −1 were calculated, in a supercell of 84 atoms whose images lie 10.1 Å apart. There, at one mean-value k-point, away from Γ, VASP relaxed eleven defect structures with PBEsol, and then, with r²SCAN, the best at each charge that the defect held. A relaxation stops, often at its first step in the second functional, once it is predicted to gain under 4 meV more in the first or 8 meV in the second, and that gain is counted. One that runs out of steps may have up to 50 meV left. The size correction (after Kumagai and Oba) uses a static permittivity of 10.8 to 12.5 by axis. Of three sites it is on the one that is lowest at a charge of +1, by 0.44 and 0.51 eV in PBEsol. Its other charges were started only there, and on another site its levels may differ. Of the five sites that Cu has, only three were calculated.", "Only the nearest neighbours are listed, so longer bonds may be left out.", "The remaining notes are on the crystal's structure and ground state.", "r²SCAN binds monovalent Cu in oxides too weakly against divalent Cu and the metal, by about 0.1 eV for each Cu atom in our test against measurement. So it makes Cu₂O unstable against CuO and Cu, though the real one is stable.", "r²SCAN puts Cu's and Ag's filled d levels too high, so such a compound's gap is typically 0.8 to 1.5 eV too narrow, and can close."], "caution": "Some of these results are doubtful; see the notes after them.", "structure": {"cell": {"a": 5.861, "b": 7.89, "c": 8.142, "alpha": 110.19, "beta": 95.1, "gamma": 93}, "sites": [["Cu", "1a", 0, 0, 0], ["Cu", "1b", 0, 0, 0.5], ["Cu", "2i", 0.1283, 0.3617, 0.0481], ["Cu", "2i", 0.143, 0.2423, 0.3368], ["Cu", "2i", 0.2193, 0.7041, 0.4013], ["W", "2i", 0.3475, 0.638, 0.7747], ["W", "2i", 0.4913, 0.072, 0.8201], ["O", "2i", 0.1341, 0.6645, 0.6025], ["O", "2i", 0.1389, 0.5415, 0.8754], ["O", "2i", 0.2493, 0.0652, 0.6696], ["O", "2i", 0.2801, 0.8215, 0.2472], ["O", "2i", 0.2921, 0.9226, 0.9488], ["O", "2i", 0.4196, 0.2871, 0.0086], ["O", "2i", 0.4342, 0.1735, 0.2867], ["O", "2i", 0.489, 0.4536, 0.658]], "relaxed_in": "r²SCAN", "starting_structure": "a calculated one from the Materials Project"}, "values": {"host_band_gap_eV": 2.34, "stable_charges": [1, 0, -1], "transition_levels": [{"charges": "+1/0", "above_valence_band_eV": 1.58, "below_conduction_band_eV": 0.75}, {"charges": "0/-1", "above_valence_band_eV": 2.32, "below_conduction_band_eV": 0.01}]}, "ground_state": {"method": "r²SCAN", "program": "our DFT code", "energy_above_hull_meV_per_atom": 54, "magnetic_order": "none"}, "notes_on_the_results": {"notes": ["VASP then ran HSE06 on three of the defect's structures and on the perfect cell, with the atoms held. Those are the states that were stable in r²SCAN or might become so, and the hybrid hasn't tested any other charge. The valence-band top is the perfect cell's highest level, moved by r²SCAN's step from its k-point to the true top, and the gap of 2.3 eV is HSE06's by our DFT code. These values leave out spin–orbit coupling, which narrows the ground state's gap by 0.05 eV.", "As the Fermi level rises through the gap, the defect's charge goes from +1 to 0, then −1. (+1/0) lies 1.58 eV above the valence-band top and 0.75 eV below the conduction-band bottom. (0/−1) lies 2.32 eV above the valence-band top and 0.01 eV below the conduction-band bottom.", "Counting from the valence-band top, the study from r²SCAN's energies, in the same gap, has (+1/0) at 1.58 eV; (0/−1) at 2.06 eV.", "At a charge of +1, it has 3 O at 1.88 to 1.94 Å, where Cu had 3 O at 1.85 to 2.16 Å. At a charge of 0, with one unpaired electron and 62% of the atoms' spin on one W, it has 4 O at 1.97 to 2.39 Å, where Cu had 3 O at 1.85 to 2.16 Å, and lies 0.7 Å off the site. At a charge of −1, it has 3 O at 2.02 to 2.05 Å and 1 Cu at 2.43 Å, where Cu had 3 O at 1.85 to 2.16 Å, and lies 0.7 Å off the site.", "At a charge of 0, HSE06 leaves a force of 1.3 eV/Å, net of any in the perfect cell, on an atom, so that state might gain up to some tenths of an eV by relaxing.", "The level (0/−1) lies so near the conduction-band bottom that the charge −1 may not be stable.", "The remaining notes are on the crystal's structure and ground state.", "Learned potentials relaxed some other structures of this formula and put them higher, and DFT didn't calculate them, so one may still be lower."]}, "run_times": {"this_property": ["Our DFT code, r²SCAN single point (28 atoms, 36 k-points): 11 s on 16 vCPUs (AMD EPYC).", "Our DFT code, HSE06 single point with band energies (28 atoms, 48 k-points, bands at 4 k-points): 4.4 min on 32 vCPUs (AMD EPYC).", "Our DFT code, r²SCAN single point with band energies (28 atoms, 60 k-points, bands at 4 k-points): 11 s on 16 vCPUs (AMD EPYC).", "Our DFT code, r²SCAN DFPT Γ-point phonons, permittivity and Born charges with their ground state (28 atoms, 72 k-points, further k-points of its own for the field's response): 3.0 min on 16 vCPUs (AMD EPYC).", "pydefect, finite-size charge corrections, 14 runs: 2 to 3 s each on 4 vCPUs, summing to 33 s.", "Its runs, timed or not, include those on the perfect crystal, and the semilocal search for the defect's structures."]}}